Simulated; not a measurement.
{"formula": "CrFe5Ni6", "space_group": "C2/m", "property": "magnetocrystalline anisotropy and orbital moments", "method": {"name": "r²SCAN with spin–orbit coupling, in the projected form, by second variation, summed by tetrahedra, without the spins' canting", "program": "dft", "known_error": "On 20 ferromagnetic metals in our tests, given their measured structures and orders, it had the measured easy direction for 16 and the anisotropy constant within a factor of two for 10, but another order can reverse its sign. r²SCAN has no unique form for spins that can tilt. On 60 random magnets with small cells, in the DFT code but with smearing, older PAW data and coarser k-meshes, the spin–orbit part in its multicollinear form, which we trust less, differed from the projected form's by a median of 21%, and had the other sign for 6."}, "notes": ["The anisotropy field is 2K/M, the magnetic hardness is √(K/μ₀M²), and the bound on the energy product is for a coercivity as large as that field.", "The anisotropy is for 0 K, and includes the dipolar energy. We haven't tested the orbital moments against measurements.", "The remaining notes are on the crystal's structure and ground state.", "r²SCAN puts the magnetic metals Cr, Fe and Co too low in energy beside many of their compounds, so one that has been made can seem unstable, most of all where that element is among its competing phases.", "r²SCAN can give a metal moments that are too large, or that the real one lacks, and can choose the wrong order."], "structure": {"cell": {"a": 12.326, "b": 5.037, "c": 4.363, "beta": 90.15}, "sites": [["Cr", "2a", 0, 0, 0], ["Fe", "2b", 0, 0.5, 0], ["Fe", "4i", 0.167, 0, 0.3314], ["Fe", "4i", 0.3331, 0, 0.6687], ["Ni", "4h", 0, 0.2519, 0.5], ["Ni", "8j", 0.1666, 0.2501, 0.8314]], "relaxed_in": "r²SCAN", "starting_structure": "a calculated one from the Alexandria database"}, "values": {"anisotropy_constant_MJ_per_m3": 0.2, "anisotropy_energy_meV_per_magnetic_atom": 0.014, "easy_axis": "[302]", "hard_axis": "[−0.08 0 1]", "direction_is_clear_of_the_k_point_error": true, "anisotropy_field_T": 0.4, "magnetic_hardness_parameter": 0.39, "bound_on_the_energy_product_kJ_per_m3": 281, "spin_magnetisation_T": 1.28, "orbital_moments_μB": {"spins along [302]": {"Cr": -0.002, "Fe1": 0.048, "Fe2": 0.053, "Fe3": 0.048, "Ni1": 0.035, "Ni2": 0.04}, "spins along b": {"Cr": -0.003, "Fe1": 0.053, "Fe2": 0.048, "Fe3": 0.047, "Ni1": 0.036, "Ni2": 0.038}}}, "ground_state": {"method": "r²SCAN", "program": "dft", "energy_above_hull_meV_per_atom": 49, "magnetic_order": "ferrimagnetic"}, "notes_on_the_results": {"notes": ["In the calculated order, spins are opposed in all of the Cr–Fe2 pairs at 2.51 Å and in none of the Fe1–Ni1 pairs at 2.51 Å. An element's sites are numbered as they come in the structure. The real crystal's pattern can be another.", "Spin–orbit coupling is added to the collinear state by second variation. In r²SCAN the spin moments within atomic spheres are Cr −2.75, Fe1 2.95, Fe2 2.99, Fe3 3.00, Ni1 0.58, Ni2 0.68 μB. The magnetic atoms are taken to be those of Cr, Fe1, Fe2, Fe3, Ni1 and Ni2.", "The easiest direction is [302]. Spins along b cost 0.0143 meV per magnetic atom more, and along [−0.08 0 1], the hardest, 0.0219. The barrier between the first two is K = 0.204 MJ/m³, to within about 0.021 from the k-points and how they are summed.", "In meV per magnetic atom, the energy along b less that along [302] is made of +0.0152 from spin–orbit coupling in second variation with smearing, +0.0029 from removing the smearing and −0.0038 from the dipolar fields between the atoms (without a sample's shape). Half the change in each element's spin–orbit energy is Cr −0.0036, Fe +0.0132, Ni +0.0055. That splits what two elements cause together equally between them, and would add up to the first part if second order were exact.", "Orbital moments are means over a site's atoms, projected on orthogonalised (Löwdin) atomic orbitals, in second variation, and positive where parallel to the atom's spin.", "The dipolar part is summed over the spin density of the run without spin–orbit coupling. It leaves out each atom's field on itself, taking an atom to be all the points that lie nearest to it.", "In its projected form, r²SCAN sees the spin density only along the direction that is being tested, so a tilt of the spins away from that direction has no exchange field. Symmetry lets the spins cant when they lie along some of these directions. The projected form leaves out the energy of that canting, which can exceed the whole anisotropy, and reverse its sign.", "The finest k-mesh has 2,592 points. The directions' energies are summed on it by tetrahedra, which have no smearing but converge more slowly with the k-mesh. The density, the spin and orbital moments and the elements' shares have a Gaussian smearing of 0.1 eV. The PAW data and the cutoff, of 561 eV, are the defaults of the DFT code."]}, "run_times": {"this_property": ["r²SCAN single point (12 atoms, 324 k-points, spin-polarised): 1.9 min on 8 vCPUs (Intel Xeon).", "NumPy and SciPy, dipolar sum over the spin density: 12 s on 8 vCPUs (Intel Xeon).", "r²SCAN single point with force-theorem magnetic anisotropy, continued from the converged state (12 atoms, 324 k-points, 2,592-point k-mesh for the non-self-consistent bands, spin-polarised): 23 min on 8 vCPUs (Intel Xeon).", "Together these used 3.3 vCPU-hours."]}}